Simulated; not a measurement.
{"formula": "Gd4Mo4O11", "space_group": "Pbam", "property": "a calculation that gave no result", "of": {"calculation": "the electrons' response", "settings": {"functional": "hse06"}}, "method": {"name": "the electrons' response in HSE06, for the crystal as relaxed in r²SCAN+U (U = 2.7 eV on Mo)", "program": "dft"}, "notes": ["The remaining notes are on the crystal's structure and ground state.", "The gap in r²SCAN+U may be too narrow, but a U on Mo or W can also open a gap in a crystal that is really a metal.", "r²SCAN+U can choose the wrong magnetic order, or give one to a crystal that really has none."], "caution": "The crystal's structure or ground state is in some doubt; see the notes after the results.", "structure": {"cell": {"a": 10.895, "b": 16.175, "c": 5.854}, "sites": [["Gd", "4g", 0.0821, 0.0975, 0], ["Gd", "4g", 0.179, 0.7755, 0], ["Gd", "4h", 0.1026, 0.2365, 0.5], ["Gd", "4h", 0.1134, 0.9209, 0.5], ["Mo", "4g", 0.0988, 0.4278, 0], ["Mo", "4h", 0.0938, 0.4335, 0.5], ["Mo", "8i", 0.1363, 0.5877, 0.2513], ["O", "4e", 0, 0, 0.2533], ["O", "4g", 0.0463, 0.6578, 0], ["O", "4g", 0.2334, 0.5203, 0], ["O", "4h", 0.0415, 0.6559, 0.5], ["O", "4h", 0.2339, 0.521, 0.5], ["O", "8i", 0.0343, 0.8267, 0.2514], ["O", "8i", 0.1928, 0.3609, 0.259], ["O", "8i", 0.2292, 0.174, 0.2383]], "relaxed_in": "r²SCAN+U (U = 2.7 eV on Mo)", "starting_structure": "a measured one from the Crystallography Open Database"}, "ground_state": {"method": "r²SCAN+U", "program": "dft", "energy_above_hull_meV_per_atom": 112, "magnetic_order": "antiferromagnetic"}, "notes_on_the_results": {"notes": ["It was stopped before it finished.", "The remaining notes are on the crystal's structure and ground state.", "The lowest calculated mixture of competing phases rests on the fitted energy of Mo, with which that metal's compounds are usually off by 0.1 eV for each of its atoms, and seldom by over 0.3. Alloys and other metal-rich compounds of Mo are left out in r²SCAN+U, and one of them might lower the mixture.", "In its magnetic order, a distortion shifts atoms by up to 0.04 Å, which is averaged out in the structure that is given.", "A U works against bonds between atoms of Mo or W, and favours moments in their place. In this crystal, atoms of Mo or W have moments, and their polyhedra share edges or faces. Not all such neighbours really bond. But if these do, their moments, their couplings and the gap may be false, and a form with shorter bonds may be more stable. An oxide may also seem much more stable than it is: of 36 with such moments, the U lowered the energy above the hull in 28, and by over 100 meV per atom in 11."]}, "run_times": {"this_calculation": ["HSE06 single point, with its SCF unconverged (76 atoms, 6 k-points, spin-polarised): 24 min on 16 vCPUs (AMD EPYC).", "HSE06 single point, unfinished (76 atoms, 6 k-points, spin-polarised): 5.0 h on 16 vCPUs (AMD EPYC).", "Together these used 86 vCPU-hours."]}}